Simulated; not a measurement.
{"material": "amorphous Ta₀.₆La₀.₄O₁.₈N₀.₂ on Si", "family": "amorphous insulators on silicon, germanium and other cubic channels", "design": {"channel": "Si", "host": "Ta", "guest": "La", "share": 0.4, "nitrogen": 0.1}, "what": "one cell of amorphous Ta₀.₆La₀.₄O₁.₈N₀.₂", "formula": "La13Ta19N6O58", "method": "Quenched from the melt with the learned potential PET-MAD, which also gave the vibrations, and relaxed with its cell in r²SCAN (our DFT code). The gap with vibrations is from one snapshot, so its difference from the gap at rest is noisy. A gap is at Γ. It passes over one filled level for every 20 anions, and up to as many empty ones that are spread over fewer than ten atoms. The optical permittivity is from r²SCAN in VASP.", "check_against_measurements": {"summary": "This method failed its check, against internal photoemission from one group on 12 channels and photoemission from seven groups on silicon. Between channels, a change in the insulator's conduction edge over the channel's valence edge was 0.68 eV off (root mean square), where 0.5 was allowed and predicting no change gives 0.70. A change of insulator was 0.69 eV off for electrons, against 0.64, and 0.87 for holes, against 0.92. Without silica, both were about twice as far off as predicting no change. Against internal photoemission, the conduction edges of insulators other than silica lay 0.5 eV too low on silicon, on average, and 0.5 eV too high on germanium. Barriers for holes were 0.7 eV too high on average, and Al₂O₃'s and HfO₂'s on silicon 0.9 to 2.3 eV too high. Nine of the alloy channels weren't compared, SiGe among them. The channel's gap, which the barrier for electrons subtracts, is unchecked, as are the density, the permittivity and the bonds.", "properties": {}}, "caveats": ["By our own rule, a cell is partly crystallised if its cations' strongest Bragg peak is over half a perfect crystal's. Glassy ones have 0.15 to 0.4 of it, and some lie between.", "The hybrid's gaps of these glasses can miss those of real films by about 2 eV either way. Silica's is 9.9 eV against a measured 8.9 (Afanas'ev and Stesmans, 2000)."], "quench_ps": 13.8, "partly_crystallised": false, "density_g_cm3": 6.75, "optical_permittivity_zz": 3.975, "gap_ev": {"r2scan": 3.568, "hse06": 4.471, "dielectric_dependent_pbe0": 5.239, "dielectric_dependent_pbe0_with_vibrations": 4.998}, "cations": {"La": {"anions_around": 6.923, "median_bond_angstrom": 2.484}, "Ta": {"anions_around": 5.421, "median_bond_angstrom": 1.968}}, "largest_force_left_ev_angstrom": 0.055, "structure_from_learned_potential": {"lattice_angstrom": [[11.516, 0.0, 0.0], [0.0, 11.516, 0.0], [0.0, 0.0, 11.516]], "sites_fractional": [["O", 0.1893, 0.4853, 0.7719], ["Ta", 0.0347, 0.7966, 0.2759], ["O", 0.5064, 0.6995, 0.5977], ["O", 0.0566, 0.4506, 0.4798], ["Ta", 0.5516, 0.0835, 0.6776], ["Ta", 0.8158, 0.7764, 0.4195], ["N", 0.0249, 0.2301, 0.385], ["N", 0.6279, 0.1539, 0.0356], ["O", 0.5656, 0.4499, 0.9765], ["O", 0.427, 0.2628, 0.2668], ["La", 0.5211, 0.0888, 0.2125], ["O", 0.3122, 0.5616, 0.1054], ["Ta", 0.4885, 0.5503, 0.5333], ["O", 0.2631, 0.818, 0.7916], ["Ta", 0.1989, 0.6554, 0.7749], ["La", 0.4641, 0.43, 0.1606], ["La", 0.1989, 0.5919, 0.4272], ["O", 0.1922, 0.0222, 0.9302], ["Ta", 0.3351, 0.9409, 0.8924], ["N", 0.6304, 0.0451, 0.8286], ["O", 0.7784, 0.753, 0.5695], ["La", 0.3645, 0.8446, 0.5951], ["O", 0.5593, 0.932, 0.6194], ["O", 0.8663, 0.9475, 0.4392], ["O", 0.9149, 0.0802, 0.2205], ["O", 0.9741, 0.8466, 0.9953], ["O", 0.1382, 0.9184, 0.2413], ["N", 0.9966, 0.7619, 0.432], ["O", 0.9967, 0.4386, 0.9276], ["O", 0.9402, 0.4509, 0.1848], ["La", 0.8144, 0.2222, 0.7621], ["O", 0.0831, 0.2083, 0.9372], ["N", 0.3925, 0.0606, 0.0098], ["O", 0.5181, 0.6505, 0.0991], ["O", 0.7095, 0.9777, 0.1485], ["O", 0.7727, 0.6428, 0.3137], ["O", 0.8412, 0.4167, 0.3699], ["O", 0.674, 0.1672, 0.6125], ["Ta", 0.9544, 0.7512, 0.8684], ["Ta", 0.7854, 0.5002, 0.2311], ["La", 0.6702, 0.7908, 0.748], ["La", 0.0026, 0.899, 0.6074], ["O", 0.1603, 0.4092, 0.2713], ["O", 0.0525, 0.7279, 0.7223], ["O", 0.8299, 0.6493, 0.8794], ["Ta", 0.7194, 0.0179, 0.9739], ["O", 0.0999, 0.662, 0.9186], ["Ta", 0.0086, 0.3857, 0.3401], ["Ta", 0.1009, 0.3544, 0.8494], ["O", 0.8608, 0.0823, 0.9327], ["O", 0.4485, 0.8244, 0.9355], ["O", 0.8571, 0.2964, 0.569], ["O", 0.6277, 0.4854, 0.4952], ["O", 0.6134, 0.6057, 0.8103], ["O", 0.4185, 0.1429, 0.5697], ["Ta", 0.2526, 0.189, 0.9886], ["La", 0.4052, 0.4187, 0.8308], ["O", 0.2617, 0.2318, 0.7945], ["O", 0.199, 0.1675, 0.1365], ["O", 0.5152, 0.2414, 0.7797], ["La", 0.6933, 0.3029, 0.4515], ["O", 0.9715, 0.0979, 0.6193], ["O", 0.1043, 0.6567, 0.2386], ["O", 0.41, 0.2778, 0.9945], ["O", 0.7026, 0.853, 0.9585], ["O", 0.8796, 0.8613, 0.7678], ["La", 0.0249, 0.0348, 0.0568], ["O", 0.2846, 0.8041, 0.1017], ["O", 0.0173, 0.3039, 0.7176], ["O", 0.7602, 0.395, 0.8386], ["O", 0.6928, 0.8595, 0.3425], ["O", 0.3393, 0.6211, 0.879], ["O", 0.394, 0.5436, 0.3999], ["Ta", 0.0107, 0.2392, 0.5562], ["O", 0.6543, 0.4086, 0.242], ["Ta", 0.3818, 0.6918, 0.0263], ["O", 0.8848, 0.8332, 0.2274], ["Ta", 0.5087, 0.1536, 0.9247], ["O", 0.6909, 0.1226, 0.3394], ["O", 0.751, 0.5666, 0.0804], ["O", 0.224, 0.3679, 0.974], ["O", 0.2057, 0.9962, 0.6141], ["Ta", 0.3184, 0.8787, 0.2548], ["La", 0.6693, 0.7748, 0.1483], ["Ta", 0.2817, 0.1335, 0.6589], ["La", 0.1132, 0.5183, 0.0818], ["O", 0.1897, 0.2309, 0.5577], ["La", 0.2464, 0.2133, 0.3368], ["O", 0.3364, 0.0314, 0.3083], ["O", 0.2988, 0.7902, 0.3884], ["O", 0.421, 0.4499, 0.6359], ["O", 0.2515, 0.6665, 0.6141], ["Ta", 0.7004, 0.521, 0.9152], ["O", 0.476, 0.8764, 0.2157], ["Ta", 0.797, 0.008, 0.2965], ["N", 0.3921, 0.0269, 0.7649]]}, "structure_after_r2scan": {"lattice_angstrom": [[11.824, -0.049, -0.076], [-0.049, 11.617, -0.104], [-0.076, -0.104, 11.205]], "sites_fractional": [["O", 0.19, 0.4797, 0.7701], ["Ta", 0.0235, 0.8025, 0.2326], ["O", 0.5016, 0.6902, 0.5827], ["O", 0.0536, 0.4872, 0.4751], ["Ta", 0.5506, 0.0815, 0.6791], ["Ta", 0.8267, 0.7808, 0.4102], ["N", 0.0294, 0.2428, 0.3843], ["N", 0.618, 0.1608, 0.0466], ["O", 0.5615, 0.4611, 0.9623], ["O", 0.4263, 0.2718, 0.2745], ["La", 0.5134, 0.0909, 0.2259], ["O", 0.3119, 0.558, 0.106], ["Ta", 0.4781, 0.5418, 0.5209], ["O", 0.2639, 0.8112, 0.8022], ["Ta", 0.2032, 0.6494, 0.7735], ["La", 0.4673, 0.4354, 0.1688], ["La", 0.196, 0.608, 0.4049], ["O", 0.197, 0.0188, 0.9346], ["Ta", 0.3382, 0.9349, 0.9025], ["N", 0.6351, 0.0554, 0.8328], ["O", 0.813, 0.7693, 0.5737], ["La", 0.3757, 0.837, 0.601], ["O", 0.5688, 0.9291, 0.6254], ["O", 0.8702, 0.9536, 0.4346], ["O", 0.8985, 0.0736, 0.2041], ["O", 0.9957, 0.827, 0.0366], ["O", 0.1302, 0.9221, 0.2305], ["N", 0.9965, 0.7677, 0.4015], ["O", 0.0, 0.4265, 0.9215], ["O", 0.9378, 0.4594, 0.1875], ["La", 0.8069, 0.2265, 0.7651], ["O", 0.0859, 0.2013, 0.9274], ["N", 0.3907, 0.0627, 0.0204], ["O", 0.5105, 0.6507, 0.1111], ["O", 0.6862, 0.9808, 0.1541], ["O", 0.765, 0.6428, 0.3178], ["O", 0.8416, 0.4224, 0.3771], ["O", 0.6625, 0.175, 0.6148], ["Ta", 0.9721, 0.7447, 0.8862], ["Ta", 0.785, 0.5021, 0.2335], ["La", 0.7006, 0.8063, 0.7513], ["La", 0.0137, 0.8773, 0.6044], ["O", 0.1551, 0.4205, 0.2746], ["O", 0.0555, 0.7131, 0.7292], ["O", 0.849, 0.6491, 0.8886], ["Ta", 0.7168, 0.0316, 0.984], ["O", 0.1139, 0.6564, 0.928], ["Ta", 0.006, 0.3986, 0.3472], ["Ta", 0.1042, 0.3475, 0.8416], ["O", 0.8529, 0.0991, 0.9387], ["O", 0.4514, 0.8243, 0.9478], ["O", 0.8587, 0.2656, 0.563], ["O", 0.6133, 0.4762, 0.4862], ["O", 0.6331, 0.6318, 0.8121], ["O", 0.4156, 0.1215, 0.5676], ["Ta", 0.2529, 0.1855, 0.9883], ["La", 0.3972, 0.411, 0.8272], ["O", 0.2613, 0.2208, 0.7939], ["O", 0.1909, 0.1744, 0.1367], ["O", 0.5041, 0.236, 0.7797], ["La", 0.697, 0.3028, 0.4479], ["O", 0.9826, 0.0723, 0.617], ["O", 0.1027, 0.6659, 0.2152], ["O", 0.4065, 0.2783, 0.9974], ["O", 0.7163, 0.867, 0.9597], ["O", 0.9122, 0.8666, 0.7943], ["La", 0.0231, 0.0438, 0.0473], ["O", 0.284, 0.8051, 0.0987], ["O", 0.0192, 0.2976, 0.7057], ["O", 0.7563, 0.4032, 0.8306], ["O", 0.6933, 0.8618, 0.3476], ["O", 0.3459, 0.617, 0.8744], ["O", 0.3873, 0.5373, 0.3811], ["Ta", 0.0104, 0.2136, 0.5554], ["O", 0.6603, 0.4053, 0.2372], ["Ta", 0.3789, 0.6883, 0.0297], ["O", 0.863, 0.8347, 0.2229], ["Ta", 0.5025, 0.1532, 0.9313], ["O", 0.6893, 0.1234, 0.3453], ["O", 0.7452, 0.5706, 0.0802], ["O", 0.223, 0.3613, 0.9714], ["O", 0.2113, 0.9764, 0.6196], ["Ta", 0.309, 0.8897, 0.2554], ["La", 0.6591, 0.7799, 0.1492], ["Ta", 0.2828, 0.1155, 0.6587], ["La", 0.1149, 0.5083, 0.0808], ["O", 0.1878, 0.2067, 0.5566], ["La", 0.2448, 0.2295, 0.3394], ["O", 0.3216, 0.0435, 0.3058], ["O", 0.2944, 0.8023, 0.3918], ["O", 0.4113, 0.4467, 0.6284], ["O", 0.2507, 0.6667, 0.6106], ["Ta", 0.6982, 0.5279, 0.9134], ["O", 0.4638, 0.8851, 0.2265], ["Ta", 0.7897, 0.0071, 0.2973], ["N", 0.3982, 0.0189, 0.7734]]}, "run_times": ["r²SCAN and HSE06 on the channel's crystal in our DFT code (8 atoms): 26 s on 16 vCPUs (Intel Xeon).", "melt, quench and vibrations of the glass with PET-MAD, 6 runs (96 atoms): 1,421 to 2,317 s each on 4 vCPUs (AMD EPYC).", "r²SCAN relaxation of the glass in our DFT code, 6 runs (96 atoms): 282 to 469 s each on 16 vCPUs (AMD EPYC, Intel Xeon).", "levels of the glass in our DFT code, once with HSE06 and twice with dielectric-dependent PBE0, 6 runs (96 atoms): 213 to 388 s each on 16 vCPUs (AMD EPYC).", "melt and quench of the insulator on the channel with PET-MAD, 10 runs (208 atoms): 756 to 1,163 s each on 16 vCPUs (AMD EPYC).", "r²SCAN relaxation of the stack in our DFT code, 10 runs (208 atoms): 144 to 258 s each on 16 vCPUs (AMD EPYC, Intel Xeon)."]}